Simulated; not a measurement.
{"formula": "Y2HfIr3", "space_group": "P4/mmm", "property": "surface energy and work function", "of": {"face": "(1 0 0)", "termination": "half a plane of Ir, with Y2Hf at 1.63 Å beneath it as cut"}, "method": {"name": "r²SCAN on a slab", "program": "dft", "known_error": "In our r²SCAN tests, work functions were 0.2 eV too low on average and up to 0.7 (37 faces of 16 crystals), and five elements' mean surface energies within 21% of measurement; compounds' are untested."}, "notes": ["The surface stress is rough: in our test on one face of a metal, it went from 0.8 to 1.9 N/m with the mesh and the thickness.", "The cut leaves half of one plane on each side, and a face that ends in a whole plane can have very different values.", "The cut breaks 22.8 Y–Ir (2.94 to 3.06 Å), 19.9 Ir–Ir (3.12 to 3.27 Å), 11.4 Hf–Ir (2.79 Å), 5.7 Y–Y (3.27 Å) and 2.8 Hf–Hf (3.27 Å) bonds per nm², for the two new faces together.", "The slab is bare and stoichiometric. A learned potential (PET-OMat) chose its cut and starting positions, from which r²SCAN relaxed it. A reconstruction may have been missed, and no other thickness was tried.", "The values leave out spin–orbit coupling."], "values": {"surface_energy_J_per_m2": 1.87, "work_function_eV": 3.79, "tensile_surface_stress_averaged_over_directions_N_per_m": 0.9, "outer_atoms_move_out_from_slab_middle_A": {"Ir": -0.39}}, "structure": {"cell": {"a": 3.266, "c": 10.75}, "sites": [["Y", "2g", 0, 0, 0.3313], ["Hf", "1a", 0, 0, 0], ["Ir", "1d", 0.5, 0.5, 0.5], ["Ir", "2h", 0.5, 0.5, 0.1451]], "relaxed_in": "r²SCAN", "starting_structure": "a guess, made by putting other elements into another crystal's structure, and relaxing or resizing it with learned potentials", "slab": {"atoms": 60, "thickness_A": 16.3, "surface_cell": {"a": 6.53, "b": 11.24, "gamma": 73.1}}}, "ground_state": {"method": "r²SCAN", "program": "dft", "energy_above_hull_meV_per_atom": 1, "magnetic_order": "none"}, "run_times": {"this_property": ["The learned potential PET-OMat, first guess at the structure, which DFT may not use (6 atoms): 7 s on 4 vCPUs (Intel Xeon).", "The learned potential PET-OMat, screening and relaxations of candidate slabs, 3 runs (at most 112 atoms): from 17 s (1 face) to 3.1 min (14 faces) on 16 vCPUs (AMD EPYC), summing to 4.2 min.", "r²SCAN relaxation in a fixed cell, 3 runs (cell with vacuum): from 29 s (12 atoms, 64 k-points, 4 steps) to 4.4 min (60 atoms, 36 k-points, 6 steps) on 16 vCPUs (Intel Xeon), summing to 5.8 min.", "r²SCAN single point, 4 runs: from 24 s (12 atoms, 1,008 k-points) to 4.6 min (60 atoms, 45 k-points, cell with vacuum) on 16 vCPUs (Intel Xeon), summing to 6.6 min.", "r²SCAN single point, 2 runs: 60 s (12 atoms, 144 k-points, cell with vacuum) and 80 s (6 atoms, 2,088 k-points) on 4 vCPUs (Intel Xeon).", "Together these used 4.6 vCPU-hours.", "These runs were for 3 cuts of its faces together."]}}